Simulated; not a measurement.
{"formula": "LiSc2TaN4", "space_group": "Fmm2", "property": "Bader charges", "method": {"name": "r²SCAN, with Bader's analysis of the density", "program": "our DFT code", "known_error": "In our tests on over 100 crystals, our DFT code's and VASP's mean charges of an element differed by 0.01 e in the median, and by about 0.3 e at most, in perchlorates, where our DFT code's match a calculation with all the electrons."}, "notes": ["A Bader charge is not an oxidation state: in a salt it's usually smaller, and in an alloy it also counts how the atoms share the space.", "Our own script averages the atoms' charges, and gives any maximum of the density on a bond between two like atoms of a non-metal or metalloid to those atoms.", "The values leave out spin–orbit coupling."], "structure": {"cell": {"a": 6.178, "b": 9.078, "c": 6.182}, "sites": [["Li", "4a", 0, 0, 0], ["Sc", "8b", 0.25, 0.25, 0.2491], ["Ta", "4a", 0, 0, 0.4734], ["N", "8c", 0, 0.2268, 0.5021], ["N", "8d", 0.243, 0, 0.2605]], "relaxed_in": "r²SCAN", "starting_structure": "a calculated one from the Alexandria database"}, "values": {"mean_charges_e": {"Li": 0.89, "Sc": 1.9, "Ta": 2.54, "N": -1.81}, "mean_basin_volumes_Å3": {"Li": 3.0, "Sc": 8.5, "Ta": 10.1, "N": 14.1}}, "ground_state": {"method": "r²SCAN", "program": "our DFT code", "energy_above_hull_meV_per_atom": 7, "magnetic_order": "none"}, "notes_on_the_results": {"notes": ["The remaining notes are on the crystal's structure and ground state.", "At its size, the gap in r²SCAN is typically 20 to 40% too narrow, by our tests, and can be under half the real one."]}, "run_times": {"this_property": ["Our DFT code, r²SCAN single point with Bader charges (8 atoms, 432 k-points): 24 s on 4 vCPUs (Intel Xeon)."]}}